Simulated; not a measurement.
{"formula": "AgCuIn2Sn2S8", "space_group": "Imm2", "property": "Seebeck coefficient against doping and temperature", "of": {"carriers": "holes"}, "method": {"name": "Boltzmann equation at a constant relaxation time, on HSE06's bands with spin–orbit coupling, as our own script fitted them to its levels and r²SCAN's", "program": "The DFT code and BoltzTraP2 26.3.1", "known_error": "In our tests on 16 doped crystals with gaps under 1 eV in r²SCAN, it missed 66 measured coefficients by 20 μV/K in the median, and nine in ten by under 70."}, "notes": ["BoltzTraP2 interpolated the bands from 407 k-points that symmetry leaves distinct, and misses further points near the edges by about 3 meV.", "Each mass is that of one parabolic band with as many holes and the same conductivity or Seebeck coefficient.", "The values without an axis are for grains of all orientations side by side.", "While one sign of carrier conducts, the coefficient depends on how the relaxation time changes with energy, and not on its length. The second set of values has scattering in proportion to the density of states, which in doped crystals missed measurements by more, nearly always falling short, and sometimes had the wrong sign.", "Doping only moves the Fermi level in the static crystal's bands, which is crude at 10²¹ per cm³. Phonon drag and polarons are left out, and whether the crystal can be so doped or so heated isn't calculated.", "The remaining notes are on the crystal's structure and ground state.", "r²SCAN puts Cu's and Ag's filled d levels too high, so such a compound's gap is typically 0.6 to 1.1 eV too narrow, and can close."], "caution": "Some of these results are doubtful; see the notes after them.", "structure": {"cell": {"a": 7.56, "b": 7.547, "c": 10.67}, "sites": [["Ag", "2a", 0, 0, 0], ["Cu", "2b", 0, 0.5, 0.2332], ["In", "4d", 0, 0.2488, 0.6172], ["Sn", "4c", 0.25, 0, 0.3679], ["S", "4c", 0.2437, 0, 0.6101], ["S", "4c", 0.267, 0, 0.1305], ["S", "4d", 0, 0.2427, 0.3669], ["S", "4d", 0, 0.2672, 0.8636]], "relaxed_in": "r²SCAN", "starting_structure": "a calculated one from the Materials Project"}, "values": {"net_doping_per_cm3": [1e+18, 1e+19, 1e+20, 1e+21], "seebeck_coefficient_microvolt_per_K": {"300 K": [695, 497, 301, 116], "600 K": [760, 562, 364, 167], "900 K": [793, 601, 403, 207]}, "seebeck_coefficient_with_scattering_by_density_of_states_microvolt_per_K": {"300 K": [597, 400, 215, 78], "600 K": [713, 515, 319, 137], "900 K": [389, 564, 372, 181]}, "seebeck_coefficient_by_axis_microvolt_per_K": {"a": {"300 K": [682, 484, 290, 111], "600 K": [755, 557, 359, 165], "900 K": [793, 600, 402, 206]}, "b": {"300 K": [703, 504, 308, 120], "600 K": [763, 564, 366, 168], "900 K": [791, 601, 403, 206]}, "c": {"300 K": [706, 508, 311, 120], "600 K": [764, 566, 368, 170], "900 K": [794, 604, 406, 209]}}, "conductivity_over_relaxation_time_1e18_per_ohm_m_s": {"300 K": [0.029, 0.29, 2.8, 23], "600 K": [0.019, 0.19, 1.9, 17], "900 K": [0.015, 0.14, 1.4, 13]}, "conductivity_over_relaxation_time_by_axis_1e18_per_ohm_m_s": {"a": {"300 K": [0.038, 0.38, 3.6, 28], "600 K": [0.023, 0.23, 2.3, 20], "900 K": [0.017, 0.17, 1.7, 15]}, "b": {"300 K": [0.026, 0.26, 2.5, 21], "600 K": [0.018, 0.18, 1.8, 15], "900 K": [0.013, 0.13, 1.3, 12]}, "c": {"300 K": [0.024, 0.24, 2.4, 20], "600 K": [0.017, 0.17, 1.6, 15], "900 K": [0.013, 0.13, 1.3, 12]}}, "undoped_seebeck_coefficient_microvolt_per_K": {"900 K": -537}, "undoped_seebeck_coefficient_with_scattering_by_density_of_states_microvolt_per_K": {"900 K": -703}, "undoped_seebeck_coefficient_by_axis_microvolt_per_K": {"a": {"900 K": -466}, "b": {"900 K": -568}, "c": {"900 K": -572}}, "undoped_conductivity_over_relaxation_time_1e18_per_ohm_m_s": {"900 K": 0.0024}, "undoped_conductivity_over_relaxation_time_by_axis_1e18_per_ohm_m_s": {"a": {"900 K": 0.0023}, "b": {"900 K": 0.0026}, "c": {"900 K": 0.0024}}, "undoped_carriers_of_each_sign_per_cm3": {"900 K": 2.5e+16}, "fermi_level_below_the_valence_band_top_eV": {"300 K": [-0.14, -0.08, -0.02, 0.06], "600 K": [-0.35, -0.23, -0.11, 0.03], "900 K": [-0.57, -0.39, -0.21, -0.02]}, "conductivity_mass_in_electron_masses": {"300 K": [0.97, 0.97, 0.99, 1.2], "600 K": [1.5, 1.5, 1.5, 1.7], "900 K": [1.9, 1.9, 2.0, 2.2]}, "seebeck_mass_in_electron_masses": {"300 K": [4.8, 4.8, 4.8, 4.3], "600 K": [3.9, 3.9, 3.9, 3.6], "900 K": [3.6, 3.6, 3.6, 3.4]}, "highest_power_factor_over_relaxation_time_1e10_W_per_m_K2_s": {"300 K": 38, "600 K": 48, "900 K": 56}, "doping_at_that_power_factor_per_cm3": {"300 K": 4e+20, "600 K": 8e+20, "900 K": 1e+21}, "seebeck_coefficient_at_that_power_factor_microvolt_per_K": {"300 K": 179, "600 K": 190, "900 K": 207}, "gap_of_these_bands_eV": 1.38}, "ground_state": {"method": "r²SCAN", "program": "dft", "energy_above_hull_meV_per_atom": 9, "magnetic_order": "none"}, "notes_on_the_results": {"notes": ["The bands are r²SCAN's, corrected by a fit to HSE06's own levels at 48 k-points. Near the edges the fit misses a point that is left out of it by about 16 meV, on average.", "The bands have a gap of 1.38 eV, against a gap of 0.75 eV in r²SCAN with spin–orbit coupling.", "Within 0.3 eV of their top, the valence bands have maxima at a point near k = (0, 0.5, 0) (2 valleys), at a point near k = (0.51, 0, 0.01) (2 valleys, 0.01 eV lower), at a point near k = (0.25, 0.25, 0.5) (8 valleys, 0.02 eV lower), at the zone-boundary point k = (0.5, 0, 0.5) (2 valleys, 0.11 eV lower) and further off at other points. Here k is in the reciprocal axes of the conventional cell. Near the valence band's top the fit misses one of HSE06's own levels by 49 meV, so a valley there may be only the fit's, and the holes' masses and coefficients may be well off. Valleys with a barrier of under 15 meV between them count as one.", "At 900 K and light doping, the undoped crystal's own electrons and holes shrink the second set's values, which then hang on the gap.", "The undoped values hang on the gap, and the coefficient above all on the assumption that electrons and holes have the same relaxation time. At 900 K they hold only for a perfect crystal, since a real one's defects can outnumber so few carriers. At 900 K the coefficient can be tens of μV/K off, since the sums count no state over 18 kT from the Fermi level. At 300 and 600 K the gap is too wide for the sums to give them.", "The highest power factor is sought among the dopings of 10¹⁷ to 10²¹ per cm³ that give the coefficient the carriers' own sign, and leave the Fermi level within 0.5 eV of the gap. At 900 K it is still rising at one of those limits."]}, "run_times": {"this_property": ["r²SCAN+SOC single point with band energies, 10 runs (14 atoms, 72 k-points): from 20 s (bands at 4 k-points) to 78 s (bands at 85 k-points) on 16 vCPUs (AMD EPYC), summing to 8.0 min.", "Gaussian-process model of a hybrid's correction to the bands, 4 runs: 3 to 5 s each on 4 vCPUs (AMD EPYC), summing to 17 s.", "HSE06+SOC single point with band energies, 3 runs (14 atoms, 16 k-points, light settings): from 3.5 min (bands at 12 k-points) to 5.1 min (bands at 18 k-points) on 16 vCPUs (AMD EPYC), summing to 13 min.", "BoltzTraP2, band interpolation and Boltzmann transport (14 atoms, 28 bands, 407 irreducible k-points): 23 s on 4 vCPUs (AMD EPYC).", "BoltzTraP2, band interpolation and search for valleys (14 atoms, 28 bands, 407 irreducible k-points): 23 s on 4 vCPUs (AMD EPYC).", "Together these used 5.7 vCPU-hours."]}}